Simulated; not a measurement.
{"material": "A free film of polar orthorhombic (Pca2₁) Hf0.5Zr0.5O2 with (111) faces, 5 layers of cations thick, at its crystal's own lattice, with 4 × (O replaced by 2 F) on each face of the cell", "series": ["A free film of polar orthorhombic (Pca2₁) Hf0.5Zr0.5O2 with (111) faces, 5 layers of cations thick, at its crystal's own lattice, with both faces ended alike. What changes is the ending.", "A free film of a compound in the phase polar orthorhombic (Pca2₁) with (111) faces, 5 layers of cations thick, at its crystal's own lattice, with 4 × (O replaced by 2 F) on each face of the cell. What changes is the compound.", "A free film of Hf0.5Zr0.5O2 with faces that come from the fluorite cube's {111}, 5 layers of cations thick, at its crystal's own lattice, with 4 × (O replaced by 2 F) on each face of the cell. What changes is the phase and its face.", "A free film of polar orthorhombic (Pca2₁) Hf0.5Zr0.5O2 with (111) faces, 5 layers of cations thick, at its crystal's own lattice, with n × (O replaced by 2 F) on each face of the cell. What changes is the number n.", "A free film of polar orthorhombic (Pca2₁) Hf0.5Zr0.5O2 with (111) faces, at its crystal's own lattice, with 4 × (O replaced by 2 F) on each face of the cell. What changes is the thickness."], "method": "Plane-wave PAW DFT in VASP 6.6.1, with static nuclei and a 600 eV cutoff, on a neutral periodic film of Zr10Hf10O32F16 with 14 Å of vacuum and a dipole correction. It was cut from the crystal's r²SCAN+rVV10 structure (indexed on a cell of 5.248, 5.039 and 5.061 Å at 90.0°, 90.2° and 90.0°), with a face of 7.142 × 7.275 Å at 60.9°. Hf and Zr fill alternate planes, which cross the film. Energies are on a 1×2 k-mesh that is shifted off Γ. Levels are on a 2×2 one with Γ, which can miss a band's edge, and so are HSE06's energies, as differences from r²SCAN+rVV10's. One-shot HSE06 is HSE06's energy and levels on r²SCAN+rVV10's orbitals, without self-consistency. There is no vibrational energy, substrate or electrode. The learned potential PET-MAD, with an electrostatic term of ours, relaxed 3589 arrangements of a face on 4 cuts of the crystal, with the inside held, and then 80 whole films. It also relaxed 20 starts made from the forms that like films take at another thickness or strain, in a smaller cell or in a like compound, or from its own with Hf and Zr exchanged. This film comes from such a start. With steps from PET-MAD, r²SCAN+rVV10 relaxed 11 structures, and this is the lowest that keeps the phase. The others ended +0.10, +0.14, +0.20, +0.40, +0.92, +0.96, +1.03, +1.15, +1.16 and +1.23 eV from it. No larger cell was searched, and no other phase unless this film or a like one fell into it. Every atom was free, with no symmetry. The other functionals' values are single points on that structure and on its crystal's. By our own marks, a film keeps its phase if at most a twentieth of its middle layers' bonds break, as few are new, and as vectors they lie within 0.35 Å of the crystal's on average. A bond that moves by over 1.2 Å counts as broken.", "known_errors": ["We have no measured energy for this sort of ending.", "The crystals' ionisation energies in HSE06, one-shot or self-consistent, against 9 from photoemission on oxides and GaN: 7% off on average (our mark is 10%), and 3 are too large in size; the changes between them are 71% off (mark 50%), and 24 of 27 go the right way. This missed our marks.", "A search with twice the effort, from another seed, found a lower form, by over 0.02 J/m², in 3 of 34 films with an ending or moved ions that keep their phase. The largest gain was 0.09 J/m², or 8% of their mean surface energy.", "The records give the forms so found, but a film with no such start may have missed as much.", "In PBEsol, Quantum ESPRESSO's energies for each area differ from VASP's by 1.1% on average, in 82 of our bare films.", "On average over the 306 of our bare Hf0.5Zr0.5O2 films that had both, one-shot HSE06 differs from self-consistent HSE06 by 0.2% in the energy for each area, +0.05 eV (+0.6%) in the ionisation energy and +0.13 eV (+2.4%) in the gap."], "doubts": ["Some of these results are doubtful; see the notes after them."], "thickness_at_the_crystal's_density_nm": 1.47, "r²SCAN+rVV10_phase": "Of the 53 bonds that its middle has as cut, it has broken 0, and it has made 0 new. As vectors they lie 0.11 Å from the crystal's. The coordination there is 6.6. So it keeps its phase.", "energies": {"about": "The film's energy over that of its crystal and the gases, for the area of its two faces, so it's their mean. The cell takes up 16 HF and gives off 8 H2O, as free molecules at 0 K.", "excess_energy_J_per_m2": {"r²SCAN+rVV10": -1.009, "r²SCAN": -1.189, "PBEsol": -0.932, "LDA": -1.05, "one-shot HSE06": -1.032}, "the_compound's_usual_phase": "monoclinic (P2₁/c)", "the_film's_energy_over_that_phase's_crystal_and_the_gases_meV_per_cation": {"r²SCAN+rVV10": -247.2, "r²SCAN": -282.2, "PBEsol": -208.9, "LDA": -254.3, "one-shot HSE06": -226.2}, "its_own_crystal's_part_of_that_meV_per_cation": {"r²SCAN+rVV10": 38.7, "r²SCAN": 54.6, "PBEsol": 55.2, "LDA": 43.3, "one-shot HSE06": 66.1}, "coverage": "8.81 × (O replaced by 2 F) per nm²", "energy_of_the_change_from_the_bare_film_eV": {"for": "each (O replaced by 2 F)", "r²SCAN+rVV10": -1.892, "r²SCAN": -1.843, "PBEsol": -1.617, "LDA": -1.87, "one-shot HSE06": -1.648, "methods_agree_on_the_sign": "yes"}}, "r²SCAN+rVV10_stress": {"about": "The film's stress beyond its crystal's, as the mean of its two faces. It's positive where a face would shrink, and x is along the cell's first axis.", "excess_stress_N_per_m": {"xx": -0.28, "yy": 0.3, "xy": 0.24}}, "r²SCAN+rVV10_polarisation": {"the_crystal's_bound_charge_by_formal_charges": "0.87 e on each face of the cell (31 μC/cm²), positive on the bottom", "cations'_mean_shift_against_the_anions_along_x_y_and_the_normal_A": {"in_the_crystal": [0.204, -0.127, -0.16], "in_the_film's_middle": [0.206, -0.117, -0.067]}, "about_that_shift": "The film's is the crystal's, plus the mean change in each middle cation's offset from the centre of the 8 anions that are its nearest in the unstrained crystal. ", "that_shift_in_the_middle_along_the_crystal's_as_percent_of_it": 81}, "levels_eV": {"the_top's_vacuum_over_the_bottom's": {"r²SCAN+rVV10": 0.5, "r²SCAN": 0.5, "PBEsol": 0.46, "LDA": 0.45}, "about_the_edges": "Against the vacuum beside each face. The film's own edges are its last filled and first empty levels, wherever in the film they lie. The crystal's edges are those of the bulk, placed by the mean potential at the middle layers' cations, so they leave out surface states and confinement.", "the_film's_own_edges": {"r²SCAN+rVV10": {"top": {"ionisation_energy": 8.78, "electron_affinity": 4.89}, "bottom": {"ionisation_energy": 8.28, "electron_affinity": 4.39}, "gap": 3.89}, "one-shot HSE06": {"top": {"ionisation_energy": 9.55, "electron_affinity": 4.37}, "bottom": {"ionisation_energy": 9.05, "electron_affinity": 3.88}, "gap": 5.18}}, "the_crystal's_edges": {"r²SCAN+rVV10": {"top": {"ionisation_energy": 9.04, "electron_affinity": 4.49}, "bottom": {"ionisation_energy": 8.54, "electron_affinity": 4.0}, "gap": 4.55}, "one-shot HSE06": {"top": {"ionisation_energy": 9.79, "electron_affinity": 4.01}, "bottom": {"ionisation_energy": 9.29, "electron_affinity": 3.51}, "gap": 5.78}}, "change_in_the_crystal's_ionisation_energy_from_the_bare_film_as_the_faces'_mean": {"r²SCAN+rVV10": 1.48, "one-shot HSE06": 1.48, "methods_agree_on_the_sign": "yes"}}, "r²SCAN+rVV10_structure": {"about": "Coordinations are Hoppe's effective ones, with their weighted bond lengths. An anion's charge is Bader's, with its hydrogens'. A face's anions are those down to 1.2 Å under its outer layer of cations.", "space_group_within_0.05_A": "P1", "its_cut_leaves_two_like_faces": false, "the_crystal": {"coordination": 6.8, "bond_A": 2.139, "bader_charge_e": 2.67, "anions": ["4 O on 3 cations at 2.11 Å, -1.33 e", "4 O on 4 cations at 2.18 Å, -1.35 e"]}, "layers_of_cations_from_the_top": {"coordination": [6.3, 6.6, 6.6, 6.6, 6.3], "bond_A": [2.086, 2.127, 2.133, 2.135, 2.089], "bader_charge_e": [2.75, 2.67, 2.67, 2.68, 2.73]}, "spacings_between_them_A": [3.417, 2.974, 2.953, 3.197], "their_changes_from_the_crystal's_percent": [15.9, 0.9, 0.1, 8.4], "each_face's_anions_and_any_foreign_ones_inside": {"top": ["2 F on 1 cation at 1.89 Å, -0.68 e", "5 F on 2 cations at 2.12 Å, -0.74 e", "1 F on 3 cations at 2.29 Å, -0.79 e", "2 O on 3 cations at 2.08 Å, -1.25 e"], "bottom": ["2 F on 1 cation at 1.88 Å, -0.65 e", "3 F on 2 cations at 2.15 Å, -0.75 e", "1 F on 3 cations at 2.26 Å, -0.79 e", "2 O on 3 cations at 2.06 Å, -1.26 e", "2 O on 4 cations at 2.20 Å, -1.33 e"], "inside": ["2 F on 2 cations at 2.17 Å, -0.80 e"]}, "cell_A": [[7.142, 0.0, 0.0], [3.541, 6.355, 0.0], [0.0, 0.0, 32.5]], "fractional_positions": {"F": "0.1687 0.4718 0.7846; 0.0332 0.8413 0.7282; 0.8349 0.5744 0.7227; 0.4322 0.4749 0.7181; 0.2666 0.2362 0.7028; 0.7232 0.9653 0.6838; 0.7996 0.2821 0.6816; 0.1384 0.6248 0.6635; 0.8581 0.0293 0.3376; 0.3029 0.7374 0.3272; 0.7412 0.4028 0.3116; 0.0737 0.0456 0.2734; 0.4503 0.7110 0.2594; 0.9010 0.5011 0.2546; 0.6865 0.2757 0.2400; 0.1265 0.7240 0.2154", "Hf": "0.1190 0.5327 0.7282; 0.0003 0.9808 0.6645; 0.6594 0.6705 0.5748; 0.6391 0.1619 0.5726; 0.3152 0.3533 0.4832; 0.3038 0.8458 0.4814; 0.9826 0.0392 0.3951; 0.9620 0.5307 0.3889; 0.6632 0.7267 0.2980; 0.6178 0.2029 0.2918", "O": "0.3149 0.8411 0.6797; 0.6596 0.6833 0.6396; 0.1255 0.1473 0.6319; 0.5084 0.2638 0.6309; 0.9191 0.9371 0.6077; 0.3885 0.6412 0.5970; 0.4636 0.9928 0.5884; 0.9768 0.5397 0.5852; 0.7882 0.3345 0.5721; 0.3297 0.3516 0.5495; 0.7769 0.8714 0.5406; 0.1639 0.9543 0.5381; 0.5769 0.6382 0.5143; 0.0479 0.3344 0.5037; 0.6395 0.2262 0.5004; 0.1238 0.6749 0.4979; 0.4515 0.0220 0.4796; 0.9852 0.0412 0.4590; 0.4377 0.5458 0.4494; 0.8154 0.6448 0.4455; 0.2334 0.3216 0.4222; 0.7023 0.0280 0.4137; 0.3078 0.9060 0.4107; 0.7839 0.3624 0.4067; 0.1023 0.7146 0.3928; 0.6364 0.7244 0.3631; 0.1019 0.2191 0.3578; 0.4624 0.3326 0.3536; 0.9850 0.5831 0.3228; 0.4451 0.0400 0.3117; 0.3086 0.3967 0.2733; 0.7898 0.8939 0.2716", "Zr": "0.5019 0.5301 0.6580; 0.4487 0.0077 0.6530; 0.1270 0.2196 0.5710; 0.1235 0.6998 0.5648; 0.7920 0.8997 0.4779; 0.7810 0.3917 0.4747; 0.4478 0.5783 0.3871; 0.4450 0.0743 0.3825; 0.1221 0.2821 0.2973; 0.1255 0.7236 0.2729"}}, "notes_on_the_results": {"doubts": ["By formal charges, the crystal's polarisation and any moved ions leave over 11 μC/cm² on each face. So its energy and stress include those of the field and the changed polarisation throughout it, and aren't its faces' own."]}, "run_times": ["a crystal's r²SCAN+rVV10 relaxation in VASP, with steps from PET-MAD, 2 runs (12 atoms): 255 to 281 s each on 16 vCPUs (AMD EPYC, Intel Xeon).", "a search of the faces with the learned potential PET-MAD, 8 runs (60 to 68 atoms): 336 to 681 s each on 16 vCPUs (AMD EPYC, Intel Xeon).", "a film's r²SCAN+rVV10 relaxation in VASP, with steps from PET-MAD, 14 runs (60 to 68 atoms): 711 to 1,920 s each on 16 vCPUs (AMD EPYC, Intel Xeon).", "relaxations with the learned potential PET-MAD, 6 runs (60 to 68 atoms): 33 to 122 s each on 8 vCPUs (AMD EPYC, Intel Xeon).", "a film's single points in VASP, in r²SCAN+rVV10, r²SCAN, PBEsol and the LDA, with Bader's charges by critic2, 2 runs (60 to 68 atoms): 1,193 to 2,011 s each on 16 vCPUs (AMD EPYC, Intel Xeon).", "a film's one-shot HSE06 single point in VASP, after one in r²SCAN+rVV10 (68 atoms): 1,569 s on 32 vCPUs (Intel Xeon).", "a crystal's single points in VASP, in r²SCAN+rVV10, r²SCAN, PBEsol and the LDA, with Bader's charges by critic2 (12 atoms): 248 s on 8 vCPUs (AMD EPYC).", "a crystal's one-shot HSE06 single point in VASP, after one in r²SCAN+rVV10, 3 runs (12 atoms): 174 to 248 s each on 8 vCPUs (AMD EPYC).", "a crystal's single points in VASP, in r²SCAN+rVV10, r²SCAN, PBEsol and the LDA, with Bader's charges by critic2, 2 runs (12 atoms): 169 to 322 s each on 16 vCPUs (AMD EPYC).", "a film's one-shot HSE06 single point in VASP, after one in r²SCAN+rVV10 (60 atoms): 1,183 s on 16 vCPUs (Intel Xeon).", "a molecule's r²SCAN+rVV10 relaxation in VASP, and its single points in the other functionals, 2 runs (2 to 3 atoms): 457 to 496 s each on 16 vCPUs (AMD EPYC)."]}